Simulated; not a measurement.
{"formula": "Ti2RhIn", "space_group": "P4/mmm", "property": "magnetic ground state among collinear orders", "method": {"name": "r²SCAN", "program": "dft", "known_error": "On metals with no moment on V to Ni or in an f shell in our tests, it told rightly whether a magnet has a net moment or is an antiferromagnet in 4 of 7, gave moments to 7 of 18 that have no magnetic order, and made weak magnets' moments several times too large. Its competing phases and elements may have used any of our builds. Put on one zero, their energies agreed within 0.13 meV per atom in nine of ten, but about one magnetic run in fifty ended in another state."}, "notes": ["The moments are spins alone, and a site's is that within a sphere whose radius is about 0.4 of its atom's shortest bond.", "r²SCAN can give a metal moments that are too large, or that the real one lacks, and can choose the wrong order."], "caution": "Some of these results are doubtful; see the notes after them.", "structure": {"cell": {"a": 2.919, "c": 7.999}, "sites": [["Ti", "2g", 0, 0, 0.2141], ["Rh", "1c", 0.5, 0.5, 0], ["In", "1d", 0.5, 0.5, 0.5]], "relaxed_in": "r²SCAN", "starting_structure": "a calculated one from the Alexandria database"}, "values": {"magnetic_order": "antiferromagnetic", "kind_of_order_is_decided_in_this_method": true, "net_moment_μB_per_formula_unit": 0.0, "site_moments_μB": {"Ti": [0.63, -0.63]}, "list_of_orders": [{"order": "the ground state's order (spins opposed in none of the Ti–Ti pairs at 2.92 Å, all at 3.43 Å and all at 4.54 Å)", "energy_meV_per_magnetic_atom": -26}, {"order": "spins opposed in none of the Ti–Ti pairs at 2.92 Å, none at 3.43 Å and all at 4.54 Å", "energy_meV_per_magnetic_atom": -11.7}, {"order": "spins opposed in none of the Ti–Ti pairs at 2.92 Å, all at 3.43 Å and none at 4.54 Å", "energy_meV_per_magnetic_atom": -11.2}, {"order": "parallel spins", "energy_meV_per_magnetic_atom": 0}]}, "ground_state": {"method": "r²SCAN", "program": "dft", "energy_above_hull_meV_per_atom": 49}, "notes_on_the_results": {"notes": ["By their coarse meshes of k-points, the list's energies can be several meV off.", "Spins are parallel out to 2.92 Å, and opposed in all of the Ti–Ti pairs at 3.43 Å and in none at 4.13 Å. The spins form alternating (001) layers, 3.4 to 4.6 Å apart.", "This is the lowest state found from 13 collinear starts. The list's distances and energies, per Ti, are from rougher runs with fewer k-points, on the structure relaxed from parallel spins. With the two compared states relaxed and with the full k-points, this state lies 24 meV per Ti below parallel spins. The list leaves out further states, from +6.7 up."]}}